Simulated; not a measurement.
{"formula": "SrMg2Bi2", "space_group": "P-3m1", "property": "point defect", "of": {"defect": "Dy on Sr's site"}, "method": {"name": "r²SCAN+rVV10 supercell at one k-point, searched from several starting structures in PBEsol, corrected for its size, and set against HSE06's band edges, with the 4f electrons of Dy held in the core, as many as Dy³⁺ has", "program": "VASP 6.6.1, with our DFT code for the band edges and the permittivity, and pydefect 0.10.1 for the correction", "known_error": "This sort of defect wasn't checked systematically, but donors' levels deeper than 0.1 eV were 0.4 eV from measured ones on average, and anion vacancies' 0.6 eV; any level at which the 4f shell of Dy gains or loses an electron is missing, and so is any charge that needs one; formation energies were 0.5 eV off for Schottky and Frenkel pairs, nearly all in halides, and a like calculation of neutral oxygen vacancies was 0.8 eV off."}, "notes": ["Charges from +1 to −1 were calculated, in a supercell of 50 atoms whose images lie 11.5 Å apart. There, at one mean-value k-point, away from Γ, VASP relaxed ten defect structures with PBEsol, and then, with r²SCAN+rVV10, the best at each charge that the defect held. A relaxation stops, often at its first step in the second functional, once it is predicted to gain under 4 meV more in the first or 8 meV in the second, and that gain is counted. One that runs out of steps may have up to 50 meV left. The size correction (after Kumagai and Oba) uses a static permittivity of 15.0 to 16.3 by axis.", "Only the nearest neighbours are listed, so longer bonds may be left out.", "The remaining notes are on the crystal's structure and ground state.", "The ground state's two gaps alone don't show whether spin–orbit coupling has inverted the bands.", "Without spin–orbit coupling, the gap in r²SCAN+rVV10 of a compound of Pb, Bi or Po can be far wider than the real one, as it is in PbTe and Bi₂Te₃.", "With spin–orbit coupling a gap in r²SCAN+rVV10 is usually too narrow, unless the bands are inverted, so it needn't be nearer the real one than the gap without."], "caution": "Some of these results are doubtful; see the notes after them.", "structure": {"cell": {"a": 4.798, "c": 7.936}, "sites": [["Sr", "1a", 0, 0, 0], ["Mg", "2d", "1/3", "2/3", 0.3742], ["Bi", "2d", "1/3", "2/3", 0.7467]], "relaxed_in": "r²SCAN+rVV10", "starting_structure": "a calculated one from the Materials Project"}, "values": {"host_band_gap_eV": 1.13, "stable_charges": [1, 0], "transition_levels": [{"charges": "+1/0", "above_valence_band_eV": 1.12, "below_conduction_band_eV": 0.0, "kind": "shallow donor"}], "formation_energy_with_fermi_level_at_valence_band_top_eV": {"+1": -0.38, "0": 0.74}, "formation_energy_with_fermi_level_in_mid_gap_eV": 0.18, "growth_for_these_energies": {"favours_the_defect": "most", "chemical_potentials_from_elements_at_0_K_eV": {"Dy": -1.48, "Sr": -2.21}, "in_equilibrium_with": ["elemental Mg", "solid Mg₃Bi₂ from the Materials Project", "solid DyBi from the Materials Project"]}}, "ground_state": {"method": "r²SCAN+rVV10", "program": "our DFT code", "energy_above_hull_meV_per_atom": 0, "magnetic_order": "none"}, "notes_on_the_results": {"notes": ["Aligned by the mean electrostatic potential, HSE06's valence-band top lies 0.15 eV below r²SCAN+rVV10's, and its conduction-band bottom 0.12 eV below r²SCAN+rVV10's, whose gap is 1.10 eV with the supercell's settings. These values leave out spin–orbit coupling, which narrows the ground state's gap by 0.57 eV. Unless it is said below, a deep level stays put while those edges move, so its depth changes by that edge's shift.", "The level (+1/0) is shallow: no deeper state of its electron was found by a search that began in PBEsol, and a hydrogen-like model with a calculated band mass of 0.089 free-electron masses binds it by under 0.01 eV.", "At a charge of +1, it has 6 Bi at 3.28 Å and 6 Mg at 4.07 Å, where Sr had 6 Bi at 3.42 Å and 6 Mg at 4.06 Å.", "The 4f electrons of Dy are held in the core, so any band edge, level or trapping that they would bring is left out. At a charge of −1 the extra electrons spread widely from each of the search's usual starting structures that settled in PBEsol, whose conduction band lies too low. So four distorted starting structures were relaxed again at a k-point where that band lies 0.35 eV higher. None gave a settled structure with those electrons localised in the gap. A DX centre isn't ruled out.", "With the Fermi level less than 0.38 eV above the valence-band top its energy is below zero, so it would form until it had pushed the Fermi level back."]}, "run_times": {"this_property": ["Our DFT code, r²SCAN single point, 2 runs (5 atoms): 4 s (75 k-points) and 8 s (288 k-points) on 4 vCPUs (AMD EPYC).", "Our DFT code, r²SCAN single point with band energies, 2 runs (5 atoms, 75 k-points): 6 s (bands at 19 k-points) and 8 s (bands at 68 k-points) on 4 vCPUs (AMD EPYC).", "Our DFT code, HSE06 single point with band energies (5 atoms, 144 k-points, bands at 1 k-point): 36 s on 16 vCPUs (AMD EPYC).", "Our DFT code, r²SCAN single point with band energies (5 atoms, 144 k-points, bands at 4 k-points): 7 s on 4 vCPUs (AMD EPYC).", "Our DFT code, r²SCAN DFPT Γ-point phonons, permittivity and Born charges with their ground state (5 atoms, 196 k-points, 847-point k-mesh for the density and further k-points of its own for the field's response): 48 s on 16 vCPUs (AMD EPYC).", "pydefect, finite-size charge corrections, 9 runs: 2 to 3 s each on 4 vCPUs (AMD EPYC), summing to 19 s.", "Its runs, timed or not, include those on the perfect crystal, and any on an element, but not those behind its hull of competing phases."]}}